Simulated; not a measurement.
{"formula": "Y3Ga4Al2", "space_group": "C2/m", "property": "plasma frequency and Fermi velocity", "method": {"name": "r²SCAN", "program": "The DFT code and BoltzTraP2 26.3.1", "known_error": "In our tests on 28 metals, its plasma frequencies missed the measured ones by 13% in the median and were mostly too high, most of all in the magnets Fe and FeSn, at 1.7 and 2.6 times the measured."}, "notes": ["BoltzTraP2 interpolated the bands from 353 irreducible k-points. The sums over the Fermi surface are at 300 K, without spin–orbit coupling. The plasma frequency is Drude's, unscreened. All electrons are taken to have one mean free path λ, which isn't calculated. Correlations that make electrons heavier are left out."], "values": {"plasma_frequency_eV": 4.16, "rms_fermi_velocity_1e5_m_per_s": 6.26, "resistivity_times_mean_free_path_1e-16_ohm_m2": 18.6, "lowest_plasma_frequency_eV": 3.53, "highest_plasma_frequency_eV": 4.51, "resistivity_times_mean_free_path_along_best_axis_1e-16_ohm_m2": 16.8, "resistivity_times_mean_free_path_along_worst_axis_1e-16_ohm_m2": 23.8}, "structure": {"cell": {"a": 11.033, "b": 4.217, "c": 8.402, "beta": 102.25}, "sites": [["Y", "2a", 0, 0, 0], ["Y", "4i", 0.3354, 0, 0.3316], ["Ga", "4i", 0.0585, 0, 0.3923], ["Ga", "4i", 0.2825, 0, 0.9494], ["Al", "4i", 0.3885, 0, 0.722]], "relaxed_in": "r²SCAN", "starting_structure": "a calculated one from the Alexandria database"}, "ground_state": {"method": "r²SCAN", "program": "dft", "energy_above_hull_meV_per_atom": 18, "magnetic_order": "none"}, "notes_on_the_results": {"notes": ["The plasma frequency is 4.51 eV at 31° from c, 4.38 along b and 3.53 at 31° from the normal to the bc plane, with a root mean square of 4.16.", "The resistivity times λ is 16.8 × 10⁻¹⁶ Ω m² along b, 16.9 at 33° from c and 23.8 at 33° from the normal to the bc plane, with a harmonic mean of 18.6."]}, "run_times": {"this_property": ["r²SCAN single point with band energies, 3 runs (9 atoms, 240 k-points): from 13 s (bands at 128 k-points) to 22 s (bands at 320 k-points) on 16 vCPUs, summing to 56 s.", "BoltzTraP2, band interpolation and Boltzmann transport, 2 runs (9 atoms, 5 bands): 6 s (128 irreducible k-points) and 6 s (353 irreducible k-points) on 4 vCPUs (AMD EPYC).", "Together these used 16 vCPU-minutes."]}}